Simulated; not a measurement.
{"formula": "SrO2", "space_group": "I4/mmm", "property": "relaxed structure and ground state", "method": {"name": "PBEsol", "program": "VASP 6.6.1", "in_general": "The crystal is relaxed with density functional theory in VASP, a plane-wave PAW code, using PBEsol, a GGA functional, with spin. DFT starts from a learned potential's guess (PET-MAD or PET-OMat) where that lies near the starting structure, and from the starting structure too where the guess goes far. A few collinear magnetic orders are tried wherever a moment survives, and the relaxation keeps the starting symmetry unless such an order lowers it. All this is at 0 K, for perfectly ordered crystals, without zero-point energy, spin–orbit coupling, a Hubbard U or long-range dispersion forces. VASP gives the energies, forces and stresses, and our own optimiser moves the atoms and the cell, with the stress corrected for the finite cutoff."}, "values": {"volume_Å3_per_atom": 13.63, "density_g_per_cm3": 4.86, "formation_energy_eV_per_atom": -1.979, "band_gap_eV": 2.75, "least_direct_gap_eV": 2.75, "magnetic_order": "none"}, "structure": {"cell": {"a": 3.516, "c": 6.616}, "sites": [["Sr", "2a", 0, 0, 0], ["O", "4e", 0, 0, 0.3881]], "relaxed_in": "PBEsol", "starting_structure": "a measured one from the Crystallography Open Database", "before_relaxation": {"space_group": "I4/mmm", "cell": {"a": 3.55, "c": 6.55}, "sites": [["Sr", "2a", 0, 0, 0], ["O", "4e", 0, 0, 0.397]]}}, "measured": ["Measured at an unlisted temperature: a = 3.550 Å and c = 6.550 Å (Zeitschrift für Kristallographie 92, 344, 1935; COD 1010114). Cells that old were often given in kX units, and so may be 0.2% too short. The relaxed volume is 0.9% smaller. In the measured cell, the relaxed fractional coordinates put every atom within 0.06 Å of its measured place."], "notes_on_the_results": {"notes": ["Relaxed SrO₂: space group I4/mmm, 3 atoms in the primitive cell, 13.63 Å³ per atom, 4.86 g/cm³", "Neighbours: Sr has 10 O (2 at 2.57 and 8 at 2.59 Å). O has 1 O at 1.48 Å and 5 Sr (1 at 2.57 and 4 at 2.59 Å). The shortest Sr–Sr distance is 3.52 Å.", "Formation energy: −1.979 eV per atom, from fcc Sr (space group Fm-3m) and O₂ molecules.", "Magnetism: no moments survive from a start with parallel spins.", "Band gap (PBEsol): 2.75 eV, direct, at the zone-boundary point k = (0, 0, 1). Here k is in the reciprocal axes of the conventional cell."]}, "run_times": {"this_calculation": ["VASP, PBEsol single point, 2 runs (3 atoms): 8 s (432 k-points) and 12 s (5×5×5 k-mesh, spin-polarised, light settings) on 16 vCPUs (Intel Xeon).", "The learned potential PET-OMat, finite-difference Hessian to precondition DFT's relaxation (3 atoms): 9 s on 4 vCPUs (Intel Xeon).", "VASP, PBEsol relaxation (3 atoms, 5×5×5 k-mesh, 3 steps): 23 s on 16 vCPUs (Intel Xeon).", "VASP, PBEsol single point with band energies (3 atoms, 200 k-points, bands at 166 k-points): 15 s on 16 vCPUs (AMD EPYC).", "Together these used 16 vCPU-minutes."]}}